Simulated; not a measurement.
{"formula": "Nb2Co3Rh3", "space_group": "Pmmm", "property": "magnetocrystalline anisotropy and orbital moments", "method": {"name": "r²SCAN with spin–orbit coupling, in the projected form, by second variation, summed by tetrahedra", "program": "dft", "known_error": "On 20 ferromagnetic metals in our tests, given their measured structures and orders, it had the measured easy direction for 16 and the anisotropy constant within a factor of two for 10, but another order can reverse its sign. r²SCAN has no unique form for spins that can tilt. On 60 random magnets with small cells, in the DFT code but with smearing, older PAW data and coarser k-meshes, the spin–orbit part in its multicollinear form, which we trust less, differed from the projected form's by a median of 21%, and had the other sign for 6. In the projected form, second variation came within 10% of self-consistent runs for 56 of the 58 of those that had both."}, "notes": ["The anisotropy field is 2K/M, the magnetic hardness is √(K/μ₀M²), and the bound on the energy product is for a coercivity as large as that field.", "The anisotropy is for 0 K, and includes the dipolar energy. We haven't tested the orbital moments against measurements.", "An element's sites are numbered as they come in the structure.", "The remaining notes are on the crystal's structure and ground state.", "r²SCAN puts the magnetic metals Cr, Fe and Co too low in energy beside many of their compounds, so one that has been made can seem unstable, most of all where that element is among its competing phases.", "r²SCAN can give a metal moments that are too large, or that the real one lacks, and can choose the wrong order."], "structure": {"cell": {"a": 3.716, "b": 3.772, "c": 7.681}, "sites": [["Nb", "2q", 0, 0, 0.2436], ["Co", "1b", 0.5, 0, 0], ["Co", "1e", 0, 0.5, 0], ["Co", "1g", 0, 0.5, 0.5], ["Rh", "1d", 0.5, 0, 0.5], ["Rh", "2t", 0.5, 0.5, 0.2421]], "relaxed_in": "r²SCAN", "starting_structure": "a calculated one from the Alexandria database"}, "values": {"anisotropy_constant_MJ_per_m3": 0.15, "anisotropy_energy_meV_per_magnetic_atom": 0.033, "easy_axis": "b", "hard_axis": "a", "direction_is_clear_of_the_k_point_error": true, "anisotropy_field_T": 0.99, "magnetic_hardness_parameter": 1.15, "bound_on_the_energy_product_kJ_per_m3": 27, "spin_magnetisation_T": 0.37, "orbital_moments_μB": {"spins along b": {"Nb": -0.006, "Co1": 0.054, "Co2": 0.06, "Co3": 0.074, "Rh1": 0.012, "Rh2": -0.002}, "spins along c": {"Nb": -0.004, "Co1": 0.047, "Co2": 0.058, "Co3": 0.076, "Rh1": 0.019, "Rh2": 0.001}}}, "ground_state": {"method": "r²SCAN", "program": "dft", "energy_above_hull_meV_per_atom": 28, "magnetic_order": "ferromagnetic"}, "notes_on_the_results": {"notes": ["Spin–orbit coupling is added to the collinear state by second variation. In r²SCAN the spin moments within atomic spheres are Nb −0.32, Co1 1.28, Co2 1.38, Co3 1.70, Rh1 0.22, Rh2 0.06 μB. The magnetic atoms are taken to be those of Co1, Co2 and Co3.", "The easiest direction is b. Spins along c cost 0.0326 meV per magnetic atom more, and along a, the hardest, 0.1245. The barrier between the first two is K = 0.145 MJ/m³, to within about 0.026 from the k-points and how they are summed.", "In meV per magnetic atom, the energy along c less that along b is made of +0.0170 from spin–orbit coupling in second variation with smearing, +0.0040 from removing the smearing and +0.0116 from the dipolar fields between the atoms (without a sample's shape). Half the change in each element's spin–orbit energy is Nb −0.0247, Co −0.0040, Rh +0.0476. That splits what two elements cause together equally between them, and would add up to the first part if second order were exact.", "Orbital moments are means over a site's atoms, projected on orthogonalised (Löwdin) atomic orbitals, in second variation, and positive where parallel to the atom's spin.", "The dipolar part is summed over the spin density of the run without spin–orbit coupling. It leaves out each atom's field on itself, taking an atom to be all the points that lie nearest to it. With touching spheres as the atoms, it would be +0.0114 meV per magnetic atom, in place of +0.0116.", "In its projected form, r²SCAN sees the spin density only along the direction that is being tested, so a tilt of the spins away from that direction has no exchange field.", "The finest k-mesh has 3,920 points. The directions' energies are summed on it by tetrahedra, which have no smearing but converge more slowly with the k-mesh. The density, the spin and orbital moments and the elements' shares have a Gaussian smearing of 0.1 eV. The PAW data and the cutoff, of 561 eV, are the defaults of the DFT code."]}, "run_times": {"this_property": ["r²SCAN single point (8 atoms, 490 k-points, spin-polarised): 45 s on 4 vCPUs (Intel Xeon).", "NumPy and SciPy, dipolar sum over the spin density: 3 s on 4 vCPUs (Intel Xeon).", "r²SCAN single point with force-theorem magnetic anisotropy, continued from the converged state (8 atoms, 490 k-points, 3,920-point k-mesh for the non-self-consistent bands, spin-polarised): 7.1 min on 4 vCPUs (Intel Xeon).", "Together these used 31 vCPU-minutes."]}}